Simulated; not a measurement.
{"formula": "Eu3Al2As4", "space_group": "C2/c", "property": "plasma frequency and Fermi velocity", "method": {"name": "r²SCAN+rVV10", "program": "The DFT code and BoltzTraP2 26.3.1", "known_error": "In our tests on 28 metals, its plasma frequencies missed the measured ones by 13% in the median and were mostly too high, most of all in the magnets Fe and FeSn, at 1.7 and 2.6 times the measured."}, "notes": ["BoltzTraP2 interpolated the bands from 2575 irreducible k-points. The sums over the Fermi surface are at 300 K, without spin–orbit coupling. The plasma frequency is Drude's, unscreened. All electrons are taken to have one mean free path λ, which isn't calculated. Correlations that make electrons heavier are left out.", "These are the figures of the magnetic order that is given, and can change much with that order.", "The remaining notes are on the crystal's structure and ground state.", "r²SCAN can make the volume of a compound of divalent Eu 5% too small."], "caution": "Some of these results are doubtful; see the notes after them.", "structure": {"cell": {"a": 13.251, "b": 10.296, "c": 6.667, "beta": 90.59}, "sites": [["Eu", "4e", 0, 0.0983, 0.25], ["Eu", "8f", 0.1204, 0.3722, 0.9689], ["Al", "8f", 0.2049, 0.1243, 0.5849], ["As", "8f", 0.1131, 0.3267, 0.4749], ["As", "8f", 0.1569, 0.0857, 0.9339]], "relaxed_in": "r²SCAN+rVV10", "starting_structure": "a calculated one from the Materials Project"}, "values": {"plasma_frequency_eV": 0.24, "rms_fermi_velocity_1e5_m_per_s": 1.46, "resistivity_times_mean_free_path_1e-16_ohm_m2": null, "lowest_plasma_frequency_eV": 0.18, "highest_plasma_frequency_eV": 0.28, "resistivity_times_mean_free_path_along_best_axis_1e-16_ohm_m2": null, "resistivity_times_mean_free_path_along_worst_axis_1e-16_ohm_m2": null, "spin_polarisation_of_current_percent": 100}, "ground_state": {"method": "r²SCAN+rVV10", "program": "dft", "energy_above_hull_meV_per_atom": 0, "magnetic_order": "ferromagnetic"}, "notes_on_the_results": {"notes": ["The plasma frequency is 0.28 eV along b, 0.25 at 26° from c and 0.18 along [101], with a root mean square of 0.24.", "The resistivity times λ is 1000 × 10⁻¹⁶ Ω m² along b, 1300 at 18° from c and 2200 at 18° from the normal to the bc plane, with a harmonic mean of 1300. A product of over 999 isn't given as a value, since it is only rough, and the k-mesh's noise can make it far too low.", "The mean plasma frequency is 0.24 eV for the majority spin and 0.00 eV for the minority spin, which add in squares. In these sums the two spins have 0.03 and 0.00 states per eV and atom. With one relaxation time, the current's spin polarisation is 100%, in favour of the majority spin.", "A plasma frequency under 0.2 eV may be mostly the k-mesh's noise.", "r²SCAN+rVV10 puts europium's filled 4f states too high, so the real crystal may be a semiconductor, with no Fermi surface.", "In this method it has few carriers, whose number rests on a slight overlap of the bands, so these figures are only rough.", "The remaining notes are on the crystal's structure and ground state.", "r²SCAN puts europium's filled 4f states too high, which often closes a gap, and then makes its magnetic order unreliable. In that functional the crystal's electrons nearly fill whole bands, so the real one may well be a semiconductor.", "r²SCAN+rVV10 can choose the wrong magnetic order in a metal."]}, "run_times": {"this_property": ["r²SCAN+rVV10 single point with band energies, 20 runs (18 atoms, 192 k-points, spin-polarised): from 89 s (bands at 55 k-points) to 3.1 min (bands at 321 k-points) on 16 vCPUs (AMD EPYC), summing to 45 min.", "BoltzTraP2, band interpolation and Boltzmann transport, 5 runs (18 atoms, 47 bands): from 7 s (55 irreducible k-points) to 69 s (2,575 irreducible k-points) on 4 vCPUs (AMD EPYC), summing to 1.8 min.", "Together these used 12 vCPU-hours."]}}